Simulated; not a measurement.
{"formula": "CrCoP2", "space_group": "Pmc2_1", "property": "plasma frequency and Fermi velocity", "method": {"name": "r²SCAN", "program": "The DFT code and BoltzTraP2 26.3.1", "known_error": "In our tests on 28 metals, its plasma frequencies missed the measured ones by 13% in the median and were mostly too high, most of all in the magnets Fe and FeSn, at 1.7 and 2.6 times the measured."}, "notes": ["BoltzTraP2 interpolated the bands from 1304 irreducible k-points. The sums over the Fermi surface are at 300 K, without spin–orbit coupling. The plasma frequency is Drude's, unscreened. All electrons are taken to have one mean free path λ, which isn't calculated. Correlations that make electrons heavier are left out.", "These are the figures of the magnetic order that is given, and can change much with that order.", "The remaining notes are on the crystal's structure and ground state.", "r²SCAN puts the magnetic metals Cr, Fe and Co too low in energy beside many of their compounds, so one that has been made can seem unstable, most of all where that element is among its competing phases.", "r²SCAN can give a metal moments that are too large, or that the real one lacks, and can choose the wrong order."], "structure": {"cell": {"a": 3.195, "b": 5.767, "c": 5.205}, "sites": [["Cr", "2a", 0, 0.0501, 0], ["Co", "2b", 0.5, 0.4504, 0.0031], ["P", "2a", 0, 0.3317, 0.3135], ["P", "2b", 0.5, 0.1884, 0.69]], "relaxed_in": "r²SCAN", "starting_structure": "a calculated one, made by putting other elements into a structure from the Materials Project or the Crystallography Open Database and relaxing it with the learned potential PET-OMat"}, "values": {"plasma_frequency_eV": 1.98, "rms_fermi_velocity_1e5_m_per_s": 2.23, "resistivity_times_mean_free_path_1e-16_ohm_m2": 30.6, "lowest_plasma_frequency_eV": 1.53, "highest_plasma_frequency_eV": 2.51, "resistivity_times_mean_free_path_along_best_axis_1e-16_ohm_m2": 21.1, "resistivity_times_mean_free_path_along_worst_axis_1e-16_ohm_m2": 50.8}, "ground_state": {"method": "r²SCAN", "program": "dft", "energy_above_hull_meV_per_atom": 33, "magnetic_order": "antiferromagnetic"}, "notes_on_the_results": {"notes": ["The plasma frequency is 2.51 eV along c, 1.76 along a and 1.53 along b, with a root mean square of 1.98. On their own k-mesh, these sums have 0.36 states per eV and atom at the Fermi level.", "The resistivity times λ is 21.1 × 10⁻¹⁶ Ω m² along c, 32.4 along a and 50.8 along b, with a harmonic mean of 30.6."]}, "run_times": {"this_property": ["r²SCAN single point with band energies, 9 runs (16 atoms, 504 k-points, spin-polarised): from 52 s (bands at 80 k-points) to 1.9 min (bands at 434 k-points) on 16 vCPUs (AMD EPYC), summing to 13 min.", "BoltzTraP2, band interpolation and Boltzmann transport, 4 runs (16 atoms, 10 bands): from 5 s (80 irreducible k-points) to 17 s (1,304 irreducible k-points) on 4 vCPUs (AMD EPYC), summing to 35 s.", "Together these used 3.5 vCPU-hours."]}}